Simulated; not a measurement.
{"formula": "NiSO4·H2O", "space_group": "C2/c", "property": "relaxed structure and ground state", "method": {"name": "r²SCANh", "program": "dft", "in_general": "The crystal is relaxed with density functional theory in a plane-wave PAW code, using r²SCANh, a hybrid of r²SCAN with a tenth of exact exchange, with spin. DFT starts from a learned potential's guess (PET-MAD or PET-OMat) where that lies near the starting structure, and from the starting structure too where the guess goes far. A few collinear magnetic orders are tried wherever a moment survives, and the relaxation keeps the starting symmetry unless such an order lowers it. All this is at 0 K, for perfectly ordered crystals, without zero-point energy, spin–orbit coupling, a Hubbard U or long-range dispersion forces. Here r²SCAN relaxes each crystal first and searches its magnetic orders. r²SCANh then relaxes it again on a coarser k-mesh, and its energy is corrected to the usual mesh by the change that r²SCAN shows between the two. That leaves an error of about 2 meV per atom in an insulator, and up to 20 in a metal. Where both functionals give a crystal no moments and a gap of over 0.15 eV, and r²SCAN shows that the coarser mesh displaces its structure, that is corrected in the same way.", "caveats": ["Elemental Ni's magnetic order and energy are in doubt, since its d orbitals have several states. In our tests in HSE06, a ferromagnet of lower symmetry lay 0.05 eV per atom below the cubic one that was compared."]}, "notes": ["Elemental Ni's magnetic order and energy are in doubt, since its d orbitals have several states. In our tests in HSE06, a ferromagnet of lower symmetry lay 0.05 eV per atom below the cubic one that was compared."], "values": {"volume_Å3_per_atom": 9.47, "density_g_per_cm3": 3.37, "formation_energy_eV_per_atom": -1.423, "band_gap_eV": 5.0, "least_direct_gap_eV": 5.0, "magnetic_order": "antiferromagnetic", "net_spin_moment_μB_per_formula_unit": 0.0, "largest_atomic_spin_moment_μB": 1.73}, "structure": {"cell": {"a": 6.749, "b": 7.663, "c": 7.384, "beta": 116.79}, "sites": [["Ni", "4c", 0.25, 0.25, 0], ["H", "8f", 0.0865, 0.0459, 0.7034], ["S", "4e", 0, 0.4106, 0.25], ["O", "4e", 0, 0.8787, 0.25], ["O", "8f", 0.0176, 0.3018, 0.0951], ["O", "8f", 0.2003, 0.4769, 0.8434]], "relaxed_in": "r²SCANh", "starting_structure": "a measured one from the Crystallography Open Database", "before_relaxation": {"space_group": "C2/c", "cell": {"a": 6.804, "b": 7.618, "c": 7.399, "beta": 117.01}, "sites": [["Ni", "4c", 0.25, 0.25, 0], ["H", "8f", 0.065, 0.055, 0.706], ["S", "4e", 0, 0.4076, 0.25], ["O", "4e", 0, 0.8806, 0.25], ["O", "8f", 0.0178, 0.2977, 0.0953], ["O", "8f", 0.1995, 0.4789, 0.8445]]}}, "measured": ["Measured at 113 K: a = 6.804 Å, b = 7.618 Å, c = 7.399 Å and β = 117.01° (Talla et al., American Mineralogist 105, 1472, 2020; COD 9017870). The relaxed volume is 0.2% smaller. In the measured cell, the relaxed fractional coordinates put every atom but H within 0.04 Å of its measured place, and every H within 0.18 Å. A measured place of H is often rough, above all where it was found with X-rays, which hardly see H and put it too near the atom that it is bonded to."], "notes_on_the_results": {"notes": ["Relaxed NiSO₄·H₂O: space group C2/c, 18 atoms in the primitive cell, 9.47 Å³ per atom, 3.37 g/cm³", "Neighbours: Ni has 6 O (4 at 2.03 and 2 at 2.10 Å) [NiO₆ octahedron, angles 86 to 94°]. H has 1 O at 0.99 Å, and faces 1 O at 1.71 Å (O–H···O 159°). S has 4 O (2 at 1.46 and 2 at 1.49 Å). O1 has 2 H at 0.99 Å (108° apart) and 2 Ni at 2.10 Å (Ni–O–Ni 124°). O2 has 1 S at 1.46 Å and 1 Ni at 2.03 Å (S–O–Ni 137°). O3 has 1 S at 1.49 Å and 1 Ni at 2.03 Å (S–O–Ni 130°). The shortest Ni–Ni distance is 3.71 Å.", "DFT ends in this structure both from the starting structure and from a learned potential's guess. Those two relaxations were in r²SCAN, from whose result r²SCANh went on.", "Formation energy: −1.423 eV per atom, from ferromagnetic fcc Ni (space group Fm-3m), H₂ molecules, orthorhombic S₈ (space group Fddd) and O₂ molecules.", "Magnetism: antiferromagnetic, with no net moment. Spins are opposed in all of the Ni–Ni pairs at 3.71 Å and in all at 5.11 Å. The spins form alternating (100) layers, 3.0 Å apart. The moments within atomic spheres, whose radii are about 0.4 of each atom's shortest bond and so grow with it, are Ni ±1.73 μB. r²SCAN searched the magnetic orders from ten collinear starts, and its best with opposed spins was then relaxed in r²SCANh, as were parallel spins. In r²SCANh it lies 2.8 meV per Ni below them. In r²SCAN itself, the best order with opposed spins lies 4.6 meV per Ni below parallel spins.", "r²SCAN had relaxed the crystal to 9.49 Å³ per atom.", "Band gap (r²SCANh): 5.00 eV, direct. That is in the zone of the magnetic cell, which is twice as large as the crystal's primitive cell and folds its bands. On this structure r²SCAN's gap is 3.22 eV, and its least direct gap is 3.23 eV."]}, "run_times": {"this_calculation": ["r²SCAN single point, 11 runs: from 5 s (18 atoms, 36 k-points, light settings) to 14 s (36 atoms, 12 k-points, spin-polarised) on 4 vCPUs, summing to 95 s.", "r²SCAN single point, 11 runs (spin-polarised): from 5 s (36 atoms, 24 k-points, light settings) to 29 s (36 atoms, 120 k-points) on 16 vCPUs, summing to 2.2 min.", "r²SCAN relaxation, 2 runs (18 atoms, spin-polarised): 10 s (63 k-points, 7 steps) and 11 s (36 k-points, 9 steps) on 16 vCPUs (AMD EPYC).", "r²SCANh single point, 2 runs (spin-polarised): 17 s (18 atoms, 24 k-points) and 26 s (36 atoms, 12 k-points) on 16 vCPUs (AMD EPYC).", "PBEsol+U single point, 2 runs (spin-polarised): 7 s (18 atoms, 18 k-points) and 10 s (36 atoms, 8 k-points) on 4 vCPUs (Intel Xeon).", "r²SCANh single point, 2 runs (spin-polarised): 73 s (18 atoms, 24 k-points) and 3.2 min (36 atoms, 12 k-points) on 16 vCPUs (Intel Xeon).", "r²SCANh relaxation, 2 runs (spin-polarised, 6 steps): 68 s (18 atoms, 24 k-points) and 1.7 min (36 atoms, 12 k-points) on 16 vCPUs.", "r²SCAN single point with band energies, 2 runs (36 atoms, 120 k-points, spin-polarised): 36 s (bands at 25 k-points) and 42 s (bands at 75 k-points) on 16 vCPUs (Intel Xeon).", "r²SCANh single point with band energies (36 atoms, 20 k-points, bands at 3 k-points, spin-polarised): 76 s on 16 vCPUs (Intel Xeon).", "Together these used 3.6 vCPU-hours."]}}